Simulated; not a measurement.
{"formula": "Cs3SrCr2Cl9", "space_group": "C2", "property": "effective masses", "method": {"name": "r²SCAN+U+rVV10 without spin–orbit coupling or phonons, as the bare bands' conductivity masses, averaged over each edge's carriers at 300 K", "program": "The DFT code and BoltzTraP2 26.3.1", "known_error": "We have no test on magnets, whose masses depend strongly on the functional and the U."}, "notes": ["A carrier's mass is the harmonic mean over directions.", "The distance to the next band is the least at one k-point, among the states within 0.1 eV of the edge.", "A density-of-states mass is that of one band with both spins which would hold as many carriers.", "The moments are held in their order, which a real crystal may have lost at 300 K. Another order, even of nearly the same energy, can halve or double a heavy mass.", "These masses can depend strongly on the U, and with the same U two codes differed by a quarter in one of our tests. Real carriers in such a crystal may hop as small polarons, which are left out.", "Coordinates of k are in the reciprocal axes of the conventional cell.", "The remaining notes are on the crystal's structure and ground state.", "In our tests on five chlorides and bromides, the gap in r²SCAN with a U was up to 1.5 eV too narrow.", "r²SCAN+U+rVV10 can choose the wrong magnetic order, or give one to a crystal that really has none.", "With a U, an order of the d orbitals can distort a crystal far more than it really does."], "caution": "Some of these results are doubtful; see the notes after them.", "structure": {"cell": {"a": 12.681, "b": 7.462, "c": 9.098, "beta": 91.26}, "sites": [["Cs", "2a", 0, 0, 0], ["Cs", "4c", 0.1669, 0.4873, 0.6726], ["Sr", "2b", 0, 0.9784, 0.5], ["Cr", "4c", 0.1639, 0.4896, 0.1557], ["Cl", "2a", 0, 0.5045, 0], ["Cl", "4c", 0.0843, 0.2424, 0.323], ["Cl", "4c", 0.0896, 0.7162, 0.3139], ["Cl", "4c", 0.179, 0.989, 0.6863], ["Cl", "4c", 0.2424, 0.27, 0.002]], "relaxed_in": "r²SCAN+U+rVV10 (U = 1 eV on Cr)", "starting_structure": "a calculated one from the Alexandria database"}, "values": {"electron_mass_mₑ": 1.9, "electron_masses_by_direction_mₑ": {"at 12° from the normal to the bc plane": 0.83, "at 12° from c": 5.0, "along b": 5.1}, "electron_density_of_states_mass_mₑ": 1.5, "effective_density_of_conduction_states_at_300_K_per_cm3": 4.5e+19, "conduction_bottom_at": "zone-boundary point k = (1, 0, 0)", "distance_to_the_next_conduction_band_of_its_spin_eV": 0.65, "distance_to_the_conduction_bottom_of_the_other_spin_eV": 2.31, "hole_mass_mₑ": 2.7, "hole_masses_by_direction_mₑ": {"at 4° from a": 1.8, "along b": 2.4, "at 4° from the normal to the ab plane": 6.5}, "hole_density_of_states_mass_mₑ": 1.4, "effective_density_of_valence_states_at_300_K_per_cm3": 4.2e+19, "valence_top_at": "zone-boundary point k = (1, 0, 0)", "distance_to_the_next_valence_band_of_its_spin_eV": 0.37, "distance_to_the_valence_top_of_the_other_spin_eV": 2.43}, "ground_state": {"method": "r²SCAN+U+rVV10", "program": "dft", "energy_above_hull_meV_per_atom": 24, "magnetic_order": "ferromagnetic", "kind_of_order_is_decided_in_this_method": false}, "notes_on_the_results": {"notes": ["The gap of these bands, 0.84 eV, is well under HSE06's, 2.47, but HSE06 can overstate the gaps of such compounds, so either may be the nearer.", "The remaining notes are on the crystal's structure and ground state.", "The crystal's relaxation began in space group P-3m1 with 15 atoms in the primitive cell, and didn't keep that symmetry.", "The magnetic order is undecided, since the lowest states are too close to rank with confidence."]}, "run_times": {"this_property": ["r²SCAN+U+rVV10 single point with band energies, 5 runs (15 atoms, 84 k-points, spin-polarised): from 59 s (bands at 43 k-points) to 4.1 min (bands at 267 k-points) on 16 vCPUs (Intel Xeon), summing to 13 min.", "BoltzTraP2, band interpolation and Boltzmann transport (15 atoms, 3 bands, 522 irreducible k-points): 5 s on 4 vCPUs (Intel Xeon).", "Together these used 3.4 vCPU-hours."]}}